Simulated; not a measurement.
{"formula": "Cs2PdBr3Cl", "space_group": "Amm2", "property": "band gap", "method": {"name": "HSE06, without phonons or spin–orbit coupling, but for the values that name the coupling", "program": "dft", "known_error": "We have no test on such crystals, and in our tests on nine compounds of Pd, Pt or Ir without moments, none an oxide, fluoride or chloride, HSE06 missed the measured gap by 0.3 eV on average, either way."}, "notes": ["If this gap lies between the filled and the empty d levels of Pd, excitations within that shell can absorb light far below it.", "The change that spin–orbit coupling makes to the gap is from HSE06 made self-consistent with it.", "Coordinates of k are in the reciprocal axes of the conventional cell."], "structure": {"cell": {"a": 4.757, "b": 10.505, "c": 11.021}, "sites": [["Cs", "4d", 0, 0.2396, 0], ["Pd", "2b", 0.5, 0, 0.2508], ["Br", "2b", 0.5, 0, 0.4726], ["Br", "4e", 0.5, 0.2343, 0.2503], ["Cl", "2b", 0.5, 0, 0.0389]], "relaxed_in": "r²SCAN+rVV10", "starting_structure": "a calculated one from the Open Quantum Materials Database"}, "values": {"band_gap_eV": 2.86, "gap_type": "direct", "valence_top_at": "zone-boundary point k = (0, 0, 1)", "conduction_bottom_at": "zone-boundary point k = (0, 0, 1)", "least_direct_gap_eV": 2.86, "band_gap_with_spin_orbit_eV": 2.76, "least_direct_gap_with_spin_orbit_eV": 2.76}, "ground_state": {"method": "r²SCAN+rVV10", "program": "dft", "energy_above_hull_meV_per_atom": 20, "band_gap_eV": 1.67, "magnetic_order": "none"}, "run_times": {"this_property": ["HSE06 single point with band energies (7 atoms, 45 k-points, bands at 5 k-points): 18 s on 16 vCPUs (Intel Xeon).", "r²SCAN+SOC single point with band energies (7 atoms, 24 k-points, with a search for the band edges over many further k-points): 15 s on 16 vCPUs (Intel Xeon).", "HSE06 single point (7 atoms, 16 k-points): 12 s on 16 vCPUs (Intel Xeon).", "HSE06+SOC single point (7 atoms, 16 k-points): 72 s on 16 vCPUs (Intel Xeon).", "r²SCAN single point, 2 runs (7 atoms): 14 s (45 k-points) and 21 s (144 k-points) on 4 vCPUs (Intel Xeon).", "r²SCAN single point with band energies, 2 runs (7 atoms, 45 k-points): 16 s (bands at 4 k-points) and 27 s (bands at 46 k-points) on 4 vCPUs (Intel Xeon).", "Together these used 36 vCPU-minutes."]}}